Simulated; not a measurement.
{"formula": "Ce7BBr12", "space_group": "R-3", "property": "a calculation that gave no result", "of": {"calculation": "a hybrid functional", "settings": {"hybrid": "HSE06"}}, "method": {"name": "a hybrid functional, for the crystal as relaxed in r²SCAN+U (U = 1 eV on Ce)", "program": "dft"}, "notes": ["The remaining notes are on the crystal's structure and ground state.", "In our tests on UO₂, CeO₂ and CeF₃, the gap in r²SCAN+U was about 1 to 3 eV too narrow (against the measured gaps in Chen and Kaltsoyannis, J. Phys. Chem. C 126, 11426, 2022; Lukens et al., Chemical Science, 2023; and Itoh et al., Journal of Luminescence, 2009).", "r²SCAN+U can choose the wrong magnetic order, or give one to a crystal that really has none."], "structure": {"cell": {"a": 15.163, "c": 10.366}, "sites": [["Ce", "3a", 0, 0, 0], ["Ce", "18f", 0.0419, 0.1619, 0.3507], ["B", "3b", 0, 0, 0.5], ["Br", "18f", 0.0212, 0.5847, 0.1615], ["Br", "18f", 0.0484, 0.1832, 0.8366]], "relaxed_in": "r²SCAN+U (U = 1 eV on Ce)", "starting_structure": "a calculated one from the Alexandria database"}, "ground_state": {"method": "r²SCAN+U", "program": "dft", "energy_above_hull_meV_per_atom": 0, "magnetic_order": "antiferromagnetic"}, "notes_on_the_results": {"notes": ["The electrons did not reach self-consistency."]}, "run_times": {"this_calculation": ["HSE06 single point with band energies, with its SCF unconverged, 2 runs (40 atoms, 4 k-points, bands at 8 k-points, spin-polarised): 2.9 to 5.3 min each on 32 vCPUs (AMD EPYC).", "PBEsol+U single point, with its SCF unconverged, 3 runs (40 atoms, 4 k-points, spin-polarised): 21 to 35 min each on 16 vCPUs, summing to 78 min.", "HSE06 single point, with its SCF unconverged, 2 runs (40 atoms, 4 k-points, spin-polarised): 5.4 to 14 min each on 32 vCPUs (AMD EPYC).", "Together these used 35 vCPU-hours."]}}